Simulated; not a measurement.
{"formula": "SrCaPb", "space_group": "Pnma", "property": "dielectric response", "method": {"name": "r²SCAN perturbation theory, at 0 K", "program": "dft", "known_error": "In our tests against measurements, in r²SCAN, electronic permittivities of main-group and closed-shell compounds were typically 4% too high (65 crystals), and static ones from 20 to 40 were 16% off (20, mostly measured at room temperature)."}, "notes": ["In our tests on crystals that have gaps under 1.5 eV and no Pb or Bi, the electronic permittivity was up to 40% off.", "The indices and the reflectance, at normal incidence, hold well below the gap and above the vibrations, and the polarisability is by Clausius and Mossotti's relation. A single permittivity is a mean over directions, and the single index and the reflectance follow from the mean electronic permittivity. The principal indices are listed lowest first, and the birefringence is their spread.", "Tensors have x along a and y in the plane of a and b, and a Born tensor is that of the atom at its site's listed position, with a row for each direction of the field.", "The listed frequencies are harmonic, at Γ and transverse, with each degenerate set given once. Stability away from Γ wasn't calculated.", "The remaining notes are on the crystal's structure and ground state.", "Without spin–orbit coupling, the gap in r²SCAN of a compound of Pb, Bi or Po can be far wider than the real one, as it is in PbTe and Bi₂Te₃.", "With spin–orbit coupling a gap in r²SCAN is usually too narrow, so it needn't be nearer the real one than the gap without."], "caution": "Some of these results are doubtful; see the notes after them.", "values": {"static_permittivity": 24.1, "electronic_permittivity": 14.6, "ionic_permittivity": 9.5, "refractive_index": 3.82, "principal_refractive_indices": [3.773, 3.783, 3.893], "birefringence": 0.12, "reflectance_below_the_gap": 0.342, "electronic_polarisability_Å3_per_formula_unit": 21.0, "static_permittivity_tensor": [[24.9, 0, 0], [0, 23.9, 0], [0, 0, 23.4]], "electronic_permittivity_tensor": [[15.2, 0, 0], [0, 14.2, 0], [0, 0, 14.3]], "born_charges_e": [{"site": "Sr", "mean": 2.19, "tensor": [[2.07, 0, 0.02], [0, 2.36, 0], [0.16, 0, 2.13]]}, {"site": "Ca", "mean": 1.52, "tensor": [[1.57, 0, 0.01], [0, 1.39, 0], [-0.03, 0, 1.6]]}, {"site": "Pb", "mean": -3.71, "tensor": [[-3.64, 0, 0.05], [0, -3.75, 0], [-0.22, 0, -3.73]]}], "infrared_active_frequencies_cm-1": [54, 62, 82, 82, 82, 88, 102, 139, 153, 163, 171, 173], "permittivity_that_each_adds": [0.13, 0.36, 1.51, 2.13, 2.94, 1.02, 0.45, 0.34, 0.09, 0.28, 0.23, 0.02], "other_optical_frequencies_cm-1": [50, 51, 58, 61, 63, 67, 76, 77, 78, 80, 84, 86, 86, 105, 148, 157, 165, 167, 174, 183, 183], "highest_polar_longitudinal_frequency_cm-1": 176}, "structure": {"cell": {"a": 8.515, "b": 5.21, "c": 9.663}, "sites": [["Sr", "4c", 0.0209, 0.25, 0.1819], ["Ca", "4c", 0.1487, 0.25, 0.5715], ["Pb", "4c", 0.2648, 0.25, 0.8919]], "relaxed_in": "r²SCAN", "starting_structure": "a measured one from the Crystallography Open Database"}, "ground_state": {"method": "r²SCAN", "program": "dft", "energy_above_hull_meV_per_atom": 0, "magnetic_order": "none"}, "notes_on_the_results": {"notes": ["The k-mesh may be coarse for the vibrations. It wasn't refined further, since a small error in their forces would change the static permittivity by under 4%.", "The least direct gap is only 0.60 eV in r²SCAN, whose gaps are usually too narrow, and spin–orbit coupling is left out, so the electronic permittivity and the figures that follow from it may be far off.", "Of the 9.50 that the ions add to the mean permittivity, 2.94 comes from the vibration at 82 cm⁻¹ (kinetic energy 69% Sr and 31% Pb), 2.13 from that at 82 cm⁻¹ (64% Sr and 32% Pb) and 1.51 from that at 82 cm⁻¹ (53% Sr and 47% Pb). The lowest vibration that adds 0.1 or more is at 54 cm⁻¹ (84% Pb), and adds 0.13. The polar vibrations' mean frequency, weighted by what each adds and taken over inverse squares, is 85 cm⁻¹.", "The lowest optical vibration's kinetic energy is 89% Pb, and the highest one's 87% Ca and 12% Sr.", "The structure's symmetry forbids piezoelectricity."]}, "run_times": {"this_property": ["r²SCAN DFPT Γ-point phonons, permittivity and Born charges with their ground state (12 atoms, 90 k-points, further k-points of its own for the field's response): 2.5 min on 16 vCPUs (AMD EPYC)."]}}